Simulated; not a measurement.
{"formula": "AgScCr2O8", "space_group": "I-4m2", "property": "effective masses", "method": {"name": "r²SCAN without spin–orbit coupling or phonons, as the bare bands' conductivity masses, averaged over each edge's carriers at 300 K", "program": "The DFT code and BoltzTraP2 26.3.1", "known_error": "We have no test on the edges of a gap that may lie between d levels, whose masses depend strongly on the functional."}, "notes": ["A carrier's mass is the harmonic mean over directions.", "The distance to the next band is the least at one k-point, among the states within 0.1 eV of the edge.", "A density-of-states mass gives the effective density of states at 300 K, and can lie under the conductivity mass where a band isn't parabolic."], "caution": "Some of these results are doubtful; see the notes after them.", "values": {"electron_mass_mₑ": 1.5, "electron_masses_by_direction_mₑ": {"in the ab plane": 1.4, "along c": 1.6}, "electron_density_of_states_mass_mₑ": 1.4, "effective_density_of_conduction_states_at_300_K_per_cm3": 4.2e+19, "conduction_bottom_at": "Γ", "distance_to_the_next_conduction_band_eV": 0.21, "hole_mass_mₑ": 2.8, "hole_masses_by_direction_mₑ": {"in the ab plane": 2.9, "along c": 2.6}, "hole_density_of_states_mass_mₑ": 2.5, "effective_density_of_valence_states_at_300_K_per_cm3": 9.9e+19, "valence_top_at": "Γ", "distance_to_the_next_valence_band_eV": 0.59}, "structure": {"cell": {"a": 6.974, "c": 6.085}, "sites": [["Ag", "2a", 0, 0, 0], ["Sc", "2c", 0, 0.5, 0.25], ["Cr", "2b", 0, 0, 0.5], ["Cr", "2d", 0, 0.5, 0.75], ["O", "8i", 0.1965, 0, 0.6505], ["O", "8i", 0.3209, 0, 0.0729]], "relaxed_in": "r²SCAN", "starting_structure": "a calculated one from the Alexandria database"}, "ground_state": {"method": "r²SCAN", "program": "dft", "energy_above_hull_meV_per_atom": 35, "magnetic_order": "none"}, "notes_on_the_results": {"notes": ["The gap of these bands, 0.82 eV, is well under HSE06's with spin–orbit coupling, 1.74, but HSE06 can overstate the gaps of such compounds, so either may be the nearer.", "The remaining notes are on the crystal's structure and ground state.", "At its size, the gap in r²SCAN is typically 20 to 40% too narrow, by our tests, and can be under half the real one."]}, "run_times": {"this_property": ["r²SCAN single point with band energies, 3 runs (12 atoms, 192 k-points): from 17 s (bands at 40 k-points) to 20 s (bands at 64 k-points) on 4 vCPUs (AMD EPYC), summing to 56 s.", "r²SCAN single point with band energies, 2 runs (12 atoms, 192 k-points, bands at 320 k-points): 15 to 19 s each on 16 vCPUs (AMD EPYC).", "BoltzTraP2, band interpolation and Boltzmann transport (12 atoms, 3 bands, 108 irreducible k-points): 4 s on 4 vCPUs (Intel Xeon).", "Together these used 13 vCPU-minutes."]}}